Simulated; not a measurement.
{"formula": "K2TcBr6", "space_group": "Fm-3m", "property": "magnetic ground state among collinear orders", "method": {"name": "r²SCAN+rVV10", "program": "dft", "known_error": "On insulators without a U in our tests, it told rightly whether a magnet has a net moment or is an antiferromagnet in 124 of 135, missed measured ordered moments by 0.4 μB on average, and gave an order to 9 of 22 that really have none. Its competing phases and elements may have used any of our builds. Put on one zero, their energies agreed within 0.13 meV per atom in nine of ten, but about one magnetic run in fifty ended in another state."}, "notes": ["The moments are spins alone, and a site's is that within a sphere whose radius is about 0.4 of its atom's shortest bond. That holds only a third to three quarters of a 4d or 5d ion's spin.", "Without a U, the gap in r²SCAN+rVV10 of a compound with moments on an open d shell can be several times too narrow."], "caution": "Some of these results are doubtful; see the notes after them.", "structure": {"cell": {"a": 10.281}, "sites": [["K", "8c", 0.25, 0.25, 0.25], ["Tc", "4a", 0, 0, 0], ["Br", "24e", 0.2444, 0, 0]], "relaxed_in": "r²SCAN+rVV10", "starting_structure": "a calculated one from the Materials Project"}, "values": {"magnetic_order": "antiferromagnetic", "kind_of_order_is_decided_in_this_method": true, "net_moment_μB_per_formula_unit": 0.0, "site_moments_μB": {"Tc": [2.2, -2.2], "Br": [0.03, -0.03]}, "list_of_orders": [{"order": "the ground state's order (spins opposed in 2/3 of the Tc–Tc pairs at 7.27 Å)", "energy_meV_per_magnetic_atom": -16.0}, {"order": "spins opposed in half of the Tc–Tc pairs at 7.27 Å", "energy_meV_per_magnetic_atom": -12.4}, {"order": "parallel spins", "energy_meV_per_magnetic_atom": 0}, {"order": "no moments", "energy_meV_per_magnetic_atom": 1407}]}, "ground_state": {"method": "r²SCAN+rVV10", "program": "dft", "energy_above_hull_meV_per_atom": 6}, "notes_on_the_results": {"notes": ["By their coarse meshes of k-points, the list's energies can be several meV off.", "The crystal lies 6 meV per atom above another structure of this formula, one built by analogy with a form of K₂TcI₆, in space group P2_1/c.", "Spins are opposed in 2/3 of the Tc–Tc pairs at 7.27 Å and in none at 10.28 Å. The spins form alternating (100) layers, 5.1 Å apart. With its spins parallel, the net moment is 3.00 μB per formula unit, which counts the spin outside the spheres too.", "This is the lowest state found from four collinear starts. The list's distances and energies, per Tc, are from rougher runs with fewer k-points, on the structure relaxed from parallel spins. With the full k-points, and relaxed only where that promised a gain, this state lies 16.1 meV per Tc below parallel spins. Relaxing this order promised next to no gain, so its structure is the one to which the parallel start relaxed. In the list, the state at +1407 is a metal."]}}